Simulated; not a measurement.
{"formula": "NpPuBr5", "space_group": "P2_1/m", "property": "orbital make-up of the electronic states", "method": {"name": "r²SCAN+rVV10, with Löwdin's projections of the states", "program": "our DFT code", "known_error": "In our tests on 61 crystals, our DFT code and VASP agreed within 0.05 eV on a centre and 1 point on a share nine times in ten, but another choice of orbitals often changes a share by 10 to 60% of itself, and typically moves a centre by 0.1 eV, or by 0.3 for an early metal's d and 0.7 for a metal's p."}, "notes": ["Our DFT code projects the states on free atoms' orbitals, made orthogonal by Löwdin's method, and our own script averages over energy, so counts and shares are approximate.", "A shell's centre is the mean energy of the middle 80% of its filled states, over all its element's atoms, and its marks are the means around their 10% and 90% points. Its count includes its share of the bonds, so a formally empty shell has one too.", "In reality the 5f states of Np and Pu are much changed by spin–orbit coupling and by correlation, which are left out, so their figures are only a rough guide.", "The shares of the highest filled and the lowest empty state are means over any states that are degenerate with them. Those within 0.3 eV can differ, since a flatter band nearby can outweigh that state.", "The rest of the states lies in shells that aren't named, such as most elements' outer s, or in no orbital, as between the atoms. Most metals' empty p shells aren't projected on, so their neighbours' counts and shares take in part of that weight.", "The d shells of Np and Pu are wide enough to take in part of the neighbours' states, so their weight in the filled states can be too high.", "These states are calculated without spin–orbit coupling, which would split Br 4p.", "The remaining notes are on the crystal's structure and ground state.", "A partly filled 5f shell has several states in r²SCAN, and a calculation can end in one that is up to 0.1 eV per atom above the lowest, with another gap and another ranking of the magnetic orders.", "The ground state's moments on neptunium and plutonium are the spins alone, without the orbital moments that spin–orbit coupling brings. The real moments on neptunium and plutonium, and their order, may be quite different, or they may vanish.", "r²SCAN puts the filled 5f levels of neptunium and plutonium too high and the empty ones too low, so the real gap may be much wider than r²SCAN's, as it was by 1.5 to 2 eV in our tests of three dioxides.", "The ground state's two gaps alone don't show whether spin–orbit coupling has inverted the bands.", "r²SCAN+rVV10 can choose the wrong magnetic order, or give one to a crystal that really has none."], "caution": "The crystal's structure or ground state is in some doubt; see the notes after the results.", "values": {"filled_shells": {"Np 6d": {"electrons_per_atom": 1.8, "centre_eV": null, "lower_mark_eV": null, "upper_mark_eV": -1.3}, "Np 5f": {"electrons_per_atom": 4.3, "centre_eV": -1.24, "lower_mark_eV": -2.4, "upper_mark_eV": -1.1}, "Pu 6d": {"electrons_per_atom": 1.7, "centre_eV": null, "lower_mark_eV": null, "upper_mark_eV": -2.1}, "Pu 5f": {"electrons_per_atom": 5.6, "centre_eV": -0.7, "lower_mark_eV": -1.6, "upper_mark_eV": -0.2}, "Br 4p": {"electrons_per_atom": 5.2, "centre_eV": -4.46, "lower_mark_eV": -5.7, "upper_mark_eV": -3.4}}, "shares_within_0.3_eV_of_the_valence_band_top_percent": {"Pu 5f": 78, "Np 6d": 7, "Pu 6d": 5, "Np 5f": 4, "Br 4p": 3, "the rest": 2}, "shares_within_0.3_eV_of_the_conduction_band_bottom_percent": {"Pu 5f": 54, "Np 5f": 20, "Np 6d": 13, "Br 4p": 6, "Pu 6d": 4, "the rest": 3}, "shares_of_the_highest_filled_state_percent": {"Pu 5f": 47, "Np 6d": 18, "Pu 6d": 15, "Np 5f": 9, "Br 4p": 7, "the rest": 4}, "shares_of_the_lowest_empty_state_percent": {"Pu 5f": 96, "Br 4p": 3}, "other_spins_edge_below_the_valence_band_top_eV": 3.01, "other_spins_edge_above_the_conduction_band_bottom_eV": 0.77, "top_and_bottom_have_opposite_spins": false}, "structure": {"cell": {"a": 7.839, "b": 4.098, "c": 13.45, "beta": 89.16}, "sites": [["Np", "2e", 0.0709, 0.25, 0.1577], ["Pu", "2e", 0.5683, 0.25, 0.6558], ["Br", "2e", 0.1716, 0.25, 0.7748], ["Br", "2e", 0.1476, 0.25, 0.3725], ["Br", "2e", 0.4464, 0.25, 0.1781], ["Br", "2e", 0.6624, 0.25, 0.4326], ["Br", "2e", 0.8064, 0.25, 0.9895]], "relaxed_in": "r²SCAN+rVV10", "starting_structure": "a calculated one from the Alexandria database"}, "ground_state": {"method": "r²SCAN+rVV10", "program": "our DFT code", "energy_above_hull_meV_per_atom": 4, "magnetic_order": "ferromagnetic", "kind_of_order_is_decided_in_this_method": false}, "notes_on_the_results": {"notes": ["Part of Np 6d lies far down, among the s bands, which pull its lower mark down to −15.8 eV, and can pull its centre too, which comes out at −5.70 eV, so neither is given as a value.", "Part of Pu 6d lies far down, among the s bands, which pull its lower mark down to −16.4 eV, and can pull its centre too, which comes out at −6.45 eV, so neither is given as a value.", "Energies are from the valence-band top, and states are counted down to −12 eV, or −17 for Np 6d, Pu 6d and Br 4p. A shell may have gaps between its marks, so its centre is a mean and needn't be a level. Weight in a distant band can pull a mark far out, and the centre too.", "The remaining notes are on the crystal's structure and ground state.", "The crystal's strongest bonds, judged by their lengths, formed layers before its relaxation, and now form a three-dimensional network.", "The magnetic order is undecided, since the runs disagree on how the lowest states rank.", "The magnetic order is in doubt, since the runs that ranked the orders may have filled the orbitals differently.", "An earlier run with moments ended about 38 meV per atom below the ground state that is given, in a state of the electrons that the final runs didn't find again. So the crystal's energy is probably too high by about that, and the differences between its magnetic orders are in doubt."]}, "run_times": {"this_property": ["Our DFT code, r²SCAN+rVV10 single point with density of states (14 atoms, 84 k-points, 490-point k-mesh for the density of states, spin-polarised): 3.5 min on 16 vCPUs (Intel Xeon)."]}}